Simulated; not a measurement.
{"series": "CH₃OH splitting across Si–Si in amorphous films", "what_changes": "the film", "about": "These values are gathered from the members' own records, and the series may have further members that aren't given here. A pair of members is compared in the methods that have both. The methods disagree on it if two put it in opposite orders, each by more than any stated margin, and it's otherwise too close to tell if one is within that margin. Signs are counted likewise. A percentage is null where the mean size is within the margin. Agreement between methods doesn't show that they're right.", "quantities": [{"quantity": "the lowest top over the free gas, in eV", "methods_and_checks": ["Plane-wave PAW DFT in VASP 6.6.1, at Γ, in periodic amorphous cells with no surface, which a learned potential quenched or annealed and DFT relaxed. The learned potential PET-MAD searched the bonds, and r²SCAN+rVV10 repeated a few. The other methods are single points at its structures. A molecule H–Y splits across a bond M–X, to give M–Y and X–H. It reacts, with no second one to help it, and energies have no zero-point term. A top is a path's highest saddle, and its barrier counts from the lowest minimum found before it, inside the film. A lowest value is among the few bonds that DFT repeated, and a typical one is a mean over about three near the potential's median. Energies over the free gas include the strain of making room in a cell of fixed volume, which a surface would spare, and which can outweigh the bonds' own energies in a dense film or for a large molecule. At a metal, Y usually ends among several cations, of which M is only one and needn't be the nearest, so a film's different bonds can give much the same products. In a silicate X may have no second Si, so that the reaction there cuts no bridge between two Si. These reactions missed our thin check against measurements: the lowest energies of reaction were about 1.1 eV (530%) too low, the measured ones lay between our lowest and typical ones, and one of three orders was wrong. In small molecules all four functionals put such tops about 0.2 eV (15%) under CCSD(T)'s, so their agreement doesn't bound the error. A typical value is also unsure by about 0.2 eV (11 to 27%), from the choice of bonds. In films with a metal, a harder search moved values by up to 0.4 eV (about half their size), and a large molecule's typical ones by far more."], "members": [{"member": "hydrogenated amorphous silicon carbide (SiC:H) with 42% H", "r²SCAN+rVV10": 1.19, "r²SCAN": 1.58, "rev-vdW-DF2": 1.22, "PBE0-D3(BJ)": 1.3}, {"member": "hydrogenated amorphous silicon, with 10% H", "r²SCAN": 0.93, "rev-vdW-DF2": 0.43, "PBE0-D3(BJ)": 0.45}]}, {"quantity": "the barrier at the bond with the lowest top, in eV", "methods_and_checks": ["Plane-wave PAW DFT in VASP 6.6.1, at Γ, in periodic amorphous cells with no surface, which a learned potential quenched or annealed and DFT relaxed. The learned potential PET-MAD searched the bonds, and r²SCAN+rVV10 repeated a few. The other methods are single points at its structures. A molecule H–Y splits across a bond M–X, to give M–Y and X–H. It reacts, with no second one to help it, and energies have no zero-point term. A top is a path's highest saddle, and its barrier counts from the lowest minimum found before it, inside the film. A lowest value is among the few bonds that DFT repeated, and a typical one is a mean over about three near the potential's median. Energies over the free gas include the strain of making room in a cell of fixed volume, which a surface would spare, and which can outweigh the bonds' own energies in a dense film or for a large molecule. At a metal, Y usually ends among several cations, of which M is only one and needn't be the nearest, so a film's different bonds can give much the same products. In a silicate X may have no second Si, so that the reaction there cuts no bridge between two Si. These reactions missed our thin check against measurements: the lowest energies of reaction were about 1.1 eV (530%) too low, the measured ones lay between our lowest and typical ones, and one of three orders was wrong. In small molecules all four functionals put such tops about 0.2 eV (15%) under CCSD(T)'s, so their agreement doesn't bound the error. A typical value is also unsure by about 0.2 eV (11 to 27%), from the choice of bonds. In films with a metal, a harder search moved values by up to 0.4 eV (about half their size), and a large molecule's typical ones by far more."], "members": [{"member": "hydrogenated amorphous silicon carbide (SiC:H) with 42% H", "r²SCAN+rVV10": 1.68, "r²SCAN": 1.69, "rev-vdW-DF2": 1.63, "PBE0-D3(BJ)": 1.75}, {"member": "hydrogenated amorphous silicon, with 10% H", "r²SCAN+rVV10": 0.96, "r²SCAN": 0.98, "rev-vdW-DF2": 0.85, "PBE0-D3(BJ)": 1.06}], "agreement": {"margin": 0.1, "all methods": {"on_each_member's_sign": {"agree": 2, "disagree": 0}, "on_each_pair's_order": {"agree": 1, "disagree": 0}}, "r²SCAN against r²SCAN+rVV10": {"on_each_member's_sign": {"agree": 2, "disagree": 0}, "on_each_pair's_order": {"agree": 1, "disagree": 0}, "mean_difference": 0.015, "mean_absolute_difference_as_percent_of_the_mean_size": 1.1, "mean_absolute_difference_in_changes_between_members_as_percent_of_their_mean_size": 1.4}, "rev-vdW-DF2 against r²SCAN+rVV10": {"on_each_member's_sign": {"agree": 2, "disagree": 0}, "on_each_pair's_order": {"agree": 1, "disagree": 0}, "mean_difference": -0.08, "mean_absolute_difference_as_percent_of_the_mean_size": 6.1, "mean_absolute_difference_in_changes_between_members_as_percent_of_their_mean_size": 8.3}, "PBE0-D3(BJ) against r²SCAN+rVV10": {"on_each_member's_sign": {"agree": 2, "disagree": 0}, "on_each_pair's_order": {"agree": 1, "disagree": 0}, "mean_difference": 0.085, "mean_absolute_difference_as_percent_of_the_mean_size": 6.4, "mean_absolute_difference_in_changes_between_members_as_percent_of_their_mean_size": 4.2}}}, {"quantity": "the lowest energy of reaction, in eV", "methods_and_checks": ["Plane-wave PAW DFT in VASP 6.6.1, at Γ, in periodic amorphous cells with no surface, which a learned potential quenched or annealed and DFT relaxed. The learned potential PET-MAD searched the bonds, and r²SCAN+rVV10 repeated a few. The other methods are single points at its structures. A molecule H–Y splits across a bond M–X, to give M–Y and X–H. It reacts, with no second one to help it, and energies have no zero-point term. A top is a path's highest saddle, and its barrier counts from the lowest minimum found before it, inside the film. A lowest value is among the few bonds that DFT repeated, and a typical one is a mean over about three near the potential's median. Energies over the free gas include the strain of making room in a cell of fixed volume, which a surface would spare, and which can outweigh the bonds' own energies in a dense film or for a large molecule. At a metal, Y usually ends among several cations, of which M is only one and needn't be the nearest, so a film's different bonds can give much the same products. In a silicate X may have no second Si, so that the reaction there cuts no bridge between two Si. These reactions missed our thin check against measurements: the lowest energies of reaction were about 1.1 eV (530%) too low, the measured ones lay between our lowest and typical ones, and one of three orders was wrong. In small molecules all four functionals put such tops about 0.2 eV (15%) under CCSD(T)'s, so their agreement doesn't bound the error. A typical value is also unsure by about 0.2 eV (11 to 27%), from the choice of bonds. In films with a metal, a harder search moved values by up to 0.4 eV (about half their size), and a large molecule's typical ones by far more."], "members": [{"member": "hydrogenated amorphous silicon carbide (SiC:H) with 42% H", "r²SCAN+rVV10": -0.4, "r²SCAN": -0.01, "rev-vdW-DF2": -0.12, "PBE0-D3(BJ)": -0.43}, {"member": "hydrogenated amorphous silicon, with 10% H", "r²SCAN+rVV10": -1.33, "r²SCAN": -0.94, "rev-vdW-DF2": -1.17, "PBE0-D3(BJ)": -1.49}], "agreement": {"margin": 0.1, "all methods": {"on_each_member's_sign": {"agree": 1, "disagree": 0, "too_close_to_tell": 1}, "on_each_pair's_order": {"agree": 1, "disagree": 0}}, "r²SCAN against r²SCAN+rVV10": {"on_each_member's_sign": {"agree": 1, "disagree": 0, "too_close_to_tell": 1}, "on_each_pair's_order": {"agree": 1, "disagree": 0}, "mean_difference": 0.39, "mean_absolute_difference_as_percent_of_the_mean_size": 45.1, "mean_absolute_difference_in_changes_between_members_as_percent_of_their_mean_size": 0.0}, "rev-vdW-DF2 against r²SCAN+rVV10": {"on_each_member's_sign": {"agree": 2, "disagree": 0}, "on_each_pair's_order": {"agree": 1, "disagree": 0}, "mean_difference": 0.22, "mean_absolute_difference_as_percent_of_the_mean_size": 25.4, "mean_absolute_difference_in_changes_between_members_as_percent_of_their_mean_size": 12.9}, "PBE0-D3(BJ) against r²SCAN+rVV10": {"on_each_member's_sign": {"agree": 2, "disagree": 0}, "on_each_pair's_order": {"agree": 1, "disagree": 0}, "mean_difference": -0.095, "mean_absolute_difference_as_percent_of_the_mean_size": 11.0, "mean_absolute_difference_in_changes_between_members_as_percent_of_their_mean_size": 14.0}}}, {"quantity": "a typical top over the free gas, in eV", "methods_and_checks": ["Plane-wave PAW DFT in VASP 6.6.1, at Γ, in periodic amorphous cells with no surface, which a learned potential quenched or annealed and DFT relaxed. The learned potential PET-MAD searched the bonds, and r²SCAN+rVV10 repeated a few. The other methods are single points at its structures. A molecule H–Y splits across a bond M–X, to give M–Y and X–H. It reacts, with no second one to help it, and energies have no zero-point term. A top is a path's highest saddle, and its barrier counts from the lowest minimum found before it, inside the film. A lowest value is among the few bonds that DFT repeated, and a typical one is a mean over about three near the potential's median. Energies over the free gas include the strain of making room in a cell of fixed volume, which a surface would spare, and which can outweigh the bonds' own energies in a dense film or for a large molecule. At a metal, Y usually ends among several cations, of which M is only one and needn't be the nearest, so a film's different bonds can give much the same products. In a silicate X may have no second Si, so that the reaction there cuts no bridge between two Si. These reactions missed our thin check against measurements: the lowest energies of reaction were about 1.1 eV (530%) too low, the measured ones lay between our lowest and typical ones, and one of three orders was wrong. In small molecules all four functionals put such tops about 0.2 eV (15%) under CCSD(T)'s, so their agreement doesn't bound the error. A typical value is also unsure by about 0.2 eV (11 to 27%), from the choice of bonds. In films with a metal, a harder search moved values by up to 0.4 eV (about half their size), and a large molecule's typical ones by far more."], "members": [{"member": "hydrogenated amorphous silicon carbide (SiC:H) with 42% H", "note": "It's over 3 bonds. The potential found a path of this reaction's own at only 16 of 40 random bonds.", "r²SCAN+rVV10": 2.72, "r²SCAN": 3.15, "rev-vdW-DF2": 2.74, "PBE0-D3(BJ)": 2.74}, {"member": "hydrogenated amorphous silicon, with 10% H", "note": "It's over 3 bonds. The potential found a path of this reaction's own at only 10 of 24 random bonds. M and X stay bonded at 1 of them. A doubt at one of them: The path's stretches weren't all joined by saddles' own descents, so it may have a further hump.", "r²SCAN+rVV10": 2.81, "r²SCAN": 3.22, "rev-vdW-DF2": 2.63, "PBE0-D3(BJ)": 2.73}], "agreement": {"margin": 0.1, "all methods": {"on_each_member's_sign": {"agree": 2, "disagree": 0}, "on_each_pair's_order": {"agree": 0, "disagree": 0, "too_close_to_tell": 1}}, "r²SCAN against r²SCAN+rVV10": {"on_each_member's_sign": {"agree": 2, "disagree": 0}, "on_each_pair's_order": {"agree": 0, "disagree": 0, "too_close_to_tell": 1}, "mean_difference": 0.42, "mean_absolute_difference_as_percent_of_the_mean_size": 15.2, "mean_absolute_difference_in_changes_between_members_as_percent_of_their_mean_size": null}, "rev-vdW-DF2 against r²SCAN+rVV10": {"on_each_member's_sign": {"agree": 2, "disagree": 0}, "on_each_pair's_order": {"agree": 0, "disagree": 0, "too_close_to_tell": 1}, "mean_difference": -0.08, "mean_absolute_difference_as_percent_of_the_mean_size": 3.6, "mean_absolute_difference_in_changes_between_members_as_percent_of_their_mean_size": null}, "PBE0-D3(BJ) against r²SCAN+rVV10": {"on_each_member's_sign": {"agree": 2, "disagree": 0}, "on_each_pair's_order": {"agree": 0, "disagree": 0, "too_close_to_tell": 1}, "mean_difference": -0.03, "mean_absolute_difference_as_percent_of_the_mean_size": 1.8, "mean_absolute_difference_in_changes_between_members_as_percent_of_their_mean_size": null}}}, {"quantity": "a typical barrier, in eV", "methods_and_checks": ["Plane-wave PAW DFT in VASP 6.6.1, at Γ, in periodic amorphous cells with no surface, which a learned potential quenched or annealed and DFT relaxed. The learned potential PET-MAD searched the bonds, and r²SCAN+rVV10 repeated a few. The other methods are single points at its structures. A molecule H–Y splits across a bond M–X, to give M–Y and X–H. It reacts, with no second one to help it, and energies have no zero-point term. A top is a path's highest saddle, and its barrier counts from the lowest minimum found before it, inside the film. A lowest value is among the few bonds that DFT repeated, and a typical one is a mean over about three near the potential's median. Energies over the free gas include the strain of making room in a cell of fixed volume, which a surface would spare, and which can outweigh the bonds' own energies in a dense film or for a large molecule. At a metal, Y usually ends among several cations, of which M is only one and needn't be the nearest, so a film's different bonds can give much the same products. In a silicate X may have no second Si, so that the reaction there cuts no bridge between two Si. These reactions missed our thin check against measurements: the lowest energies of reaction were about 1.1 eV (530%) too low, the measured ones lay between our lowest and typical ones, and one of three orders was wrong. In small molecules all four functionals put such tops about 0.2 eV (15%) under CCSD(T)'s, so their agreement doesn't bound the error. A typical value is also unsure by about 0.2 eV (11 to 27%), from the choice of bonds. In films with a metal, a harder search moved values by up to 0.4 eV (about half their size), and a large molecule's typical ones by far more."], "members": [{"member": "hydrogenated amorphous silicon carbide (SiC:H) with 42% H", "note": "It's over 3 bonds. The potential found a path of this reaction's own at only 16 of 40 random bonds.", "r²SCAN+rVV10": 1.63, "r²SCAN": 1.64, "rev-vdW-DF2": 1.59, "PBE0-D3(BJ)": 1.74}, {"member": "hydrogenated amorphous silicon, with 10% H", "note": "It's over 3 bonds. The potential found a path of this reaction's own at only 10 of 24 random bonds. M and X stay bonded at 1 of them. A doubt at one of them: The path's stretches weren't all joined by saddles' own descents, so it may have a further hump.", "r²SCAN+rVV10": 2.8, "r²SCAN": 2.81, "rev-vdW-DF2": 2.62, "PBE0-D3(BJ)": 2.9}], "agreement": {"margin": 0.1, "all methods": {"on_each_member's_sign": {"agree": 2, "disagree": 0}, "on_each_pair's_order": {"agree": 1, "disagree": 0}}, "r²SCAN against r²SCAN+rVV10": {"on_each_member's_sign": {"agree": 2, "disagree": 0}, "on_each_pair's_order": {"agree": 1, "disagree": 0}, "mean_difference": 0.01, "mean_absolute_difference_as_percent_of_the_mean_size": 0.5, "mean_absolute_difference_in_changes_between_members_as_percent_of_their_mean_size": 0.0}, "rev-vdW-DF2 against r²SCAN+rVV10": {"on_each_member's_sign": {"agree": 2, "disagree": 0}, "on_each_pair's_order": {"agree": 1, "disagree": 0}, "mean_difference": -0.11, "mean_absolute_difference_as_percent_of_the_mean_size": 5.0, "mean_absolute_difference_in_changes_between_members_as_percent_of_their_mean_size": 12.0}, "PBE0-D3(BJ) against r²SCAN+rVV10": {"on_each_member's_sign": {"agree": 2, "disagree": 0}, "on_each_pair's_order": {"agree": 1, "disagree": 0}, "mean_difference": 0.105, "mean_absolute_difference_as_percent_of_the_mean_size": 4.7, "mean_absolute_difference_in_changes_between_members_as_percent_of_their_mean_size": 0.9}}}, {"quantity": "a typical energy of reaction, in eV", "methods_and_checks": ["Plane-wave PAW DFT in VASP 6.6.1, at Γ, in periodic amorphous cells with no surface, which a learned potential quenched or annealed and DFT relaxed. The learned potential PET-MAD searched the bonds, and r²SCAN+rVV10 repeated a few. The other methods are single points at its structures. A molecule H–Y splits across a bond M–X, to give M–Y and X–H. It reacts, with no second one to help it, and energies have no zero-point term. A top is a path's highest saddle, and its barrier counts from the lowest minimum found before it, inside the film. A lowest value is among the few bonds that DFT repeated, and a typical one is a mean over about three near the potential's median. Energies over the free gas include the strain of making room in a cell of fixed volume, which a surface would spare, and which can outweigh the bonds' own energies in a dense film or for a large molecule. At a metal, Y usually ends among several cations, of which M is only one and needn't be the nearest, so a film's different bonds can give much the same products. In a silicate X may have no second Si, so that the reaction there cuts no bridge between two Si. These reactions missed our thin check against measurements: the lowest energies of reaction were about 1.1 eV (530%) too low, the measured ones lay between our lowest and typical ones, and one of three orders was wrong. In small molecules all four functionals put such tops about 0.2 eV (15%) under CCSD(T)'s, so their agreement doesn't bound the error. A typical value is also unsure by about 0.2 eV (11 to 27%), from the choice of bonds. In films with a metal, a harder search moved values by up to 0.4 eV (about half their size), and a large molecule's typical ones by far more."], "members": [{"member": "hydrogenated amorphous silicon carbide (SiC:H) with 42% H", "note": "It's over 3 bonds. The potential found a path of this reaction's own at only 16 of 40 random bonds.", "r²SCAN+rVV10": 0.63, "r²SCAN": 1.03, "rev-vdW-DF2": 0.86, "PBE0-D3(BJ)": 0.61}, {"member": "hydrogenated amorphous silicon, with 10% H", "note": "It's over 3 bonds. The potential found a path of this reaction's own at only 10 of 24 random bonds. M and X stay bonded at 1 of them. ", "r²SCAN+rVV10": 1.59, "r²SCAN": 1.98, "rev-vdW-DF2": 1.54, "PBE0-D3(BJ)": 1.43}], "agreement": {"margin": 0.1, "all methods": {"on_each_member's_sign": {"agree": 2, "disagree": 0}, "on_each_pair's_order": {"agree": 1, "disagree": 0}}, "r²SCAN against r²SCAN+rVV10": {"on_each_member's_sign": {"agree": 2, "disagree": 0}, "on_each_pair's_order": {"agree": 1, "disagree": 0}, "mean_difference": 0.395, "mean_absolute_difference_as_percent_of_the_mean_size": 35.6, "mean_absolute_difference_in_changes_between_members_as_percent_of_their_mean_size": 1.0}, "rev-vdW-DF2 against r²SCAN+rVV10": {"on_each_member's_sign": {"agree": 2, "disagree": 0}, "on_each_pair's_order": {"agree": 1, "disagree": 0}, "mean_difference": 0.09, "mean_absolute_difference_as_percent_of_the_mean_size": 12.6, "mean_absolute_difference_in_changes_between_members_as_percent_of_their_mean_size": 29.2}, "PBE0-D3(BJ) against r²SCAN+rVV10": {"on_each_member's_sign": {"agree": 2, "disagree": 0}, "on_each_pair's_order": {"agree": 1, "disagree": 0}, "mean_difference": -0.09, "mean_absolute_difference_as_percent_of_the_mean_size": 8.1, "mean_absolute_difference_in_changes_between_members_as_percent_of_their_mean_size": 14.6}}}]}